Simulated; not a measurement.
{"material": "amorphous P₀.₈Hf₀.₂O₁.₇₅N₀.₄₄ on GaN", "family": "amorphous insulators on GaN and silicon carbide", "design": {"channel": "GaN", "host": "P", "guest": "Hf", "share": 0.2, "nitrogen": 0.2}, "what": "one periodic stack of amorphous P₀.₈Hf₀.₂O₁.₇₅N₀.₄₄ and GaN(0001), with two interfaces", "formula": "Ga120Hf7H18N137O70P29", "method": "Quenched from the melt with the learned potential PET-MAD, and partly relaxed in r²SCAN with the channel's inner planes held. The barriers use this stack's line-up, HSE06 edges for the channel, and dielectric-dependent PBE0 edges for the vibrating glass. The channel is two mirrored halves, whose backs are capped with hydrogen and face each other across a gap.", "check_against_measurements": {"summary": "Barriers for holes were compared with 18 photoemission values from three groups, mostly of simple oxides on GaN. A change of insulator within one group's values was 0.63 eV off, against 1.03 eV for predicting no change, but among the metal oxides alone it was hardly better than predicting no change. Barriers for electrons failed the same check (1.6 eV off, no better than no change), and oxynitrides, the interface's own dipole and the other properties are unchecked.", "properties": {"barrier for holes": {"bar": "missed, with an error in a change of 0.63 eV, where 0.5 was allowed and predicting no change gives 1.03", "least_change_taken_as_resolved": "0.65 eV"}}, "failed": {"barrier for electrons": "an error in a change of 1.63 eV, against a bar of 0.50 and 1.60 for predicting no change"}}, "known_limit": "Against 12 measured cases on GaN and SiC, ten of this method's conduction edges were within about 0.8 eV, as often high as low. MgO's was about 3 eV too low, and that of an oxide of Al and Ti 1.5 eV too high. So a change in the barrier for electrons between insulators was no better than predicting none.", "caveats": ["By our own rule, a cell is partly crystallised if its cations' strongest Bragg peak is over half a perfect crystal's. Glassy ones have 0.15 to 0.4 of it, and some lie between.", "The hybrid's gaps of these glasses can miss those of real films by about 2 eV either way. Silica's is 9.9 eV against a measured 8.9 (Afanas'ev and Stesmans, 2000), and MgO's barriers on GaN are 2.3 eV for holes and 0.1 for electrons, against a measured 1.2 and 2.8 (Supardan and colleagues, 2019)."], "quench_ps": 13.8, "partly_crystallised": false, "strongest_bragg_peak_of_the_cations": 0.227, "barriers_ev": {"electrons": null, "holes": null}, "r2scan_gap_at_one_k_point_ev": 0.063, "largest_force_left_ev_angstrom": 0.444, "structure_from_learned_potential": {"lattice_angstrom": [[9.567, 5.524, 0.0], [-9.567, 5.524, 0.0], [0.0, 0.0, 49.238]], "sites_fractional": [["Ga", 0.0058, 0.4954, 0.5677], ["Ga", 0.1582, 0.825, 0.5707], ["Ga", 0.9944, 0.9956, 0.5704], ["Ga", 0.1894, 0.3163, 0.5748], ["Ga", 0.3375, 0.67, 0.5698], ["Ga", 0.3271, 0.1708, 0.5729], ["Ga", 0.5034, 0.4967, 0.5705], ["Ga", 0.6635, 0.8281, 0.5674], ["Ga", 0.5016, 0.9964, 0.5689], ["Ga", 0.6744, 0.3388, 0.5709], ["Ga", 0.8306, 0.667, 0.5668], ["Ga", 0.8366, 0.1639, 0.5634], ["N", 0.1684, 0.6649, 0.5565], ["N", 0.3305, 0.9991, 0.5604], ["N", 0.1583, 0.1524, 0.5547], ["N", 0.3344, 0.4984, 0.5592], ["N", 0.4985, 0.8317, 0.5547], ["N", 0.5044, 0.3283, 0.5574], ["N", 0.6647, 0.6622, 0.5544], ["N", 0.8289, 0.996, 0.5549], ["N", 0.6692, 0.1684, 0.5574], ["N", 0.8389, 0.5008, 0.5564], ["N", 0.0, 0.8325, 0.5558], ["N", 0.0109, 0.3273, 0.558], ["Ga", 0.1676, 0.6675, 0.5171], ["Ga", 0.3317, 0.0008, 0.5187], ["Ga", 0.1655, 0.1654, 0.5169], ["Ga", 0.3332, 0.4993, 0.5185], ["Ga", 0.4997, 0.8327, 0.5163], ["Ga", 0.5001, 0.3323, 0.5179], ["Ga", 0.6659, 0.6656, 0.5161], ["Ga", 0.8335, 0.9982, 0.516], ["Ga", 0.6657, 0.1672, 0.5168], ["Ga", 0.8335, 0.5, 0.5169], ["Ga", 0.0008, 0.8345, 0.5169], ["Ga", 0.004, 0.3332, 0.5173], ["N", 0.0, 0.5, 0.5041], ["N", 0.1667, 0.8333, 0.5041], ["N", 0.0, 0.0, 0.5041], ["N", 0.1667, 0.3333, 0.5041], ["N", 0.3333, 0.6667, 0.5041], ["N", 0.3333, 0.1667, 0.5041], ["N", 0.5, 0.5, 0.5041], ["N", 0.6667, 0.8333, 0.5041], ["N", 0.5, 0.0, 0.5041], ["N", 0.6667, 0.3333, 0.5041], ["N", 0.8333, 0.6667, 0.5041], ["N", 0.8333, 0.1667, 0.5041], ["Ga", 0.0, 0.5, 0.4643], ["Ga", 0.1667, 0.8333, 0.4643], ["Ga", 0.0, 0.0, 0.4643], ["Ga", 0.1667, 0.3333, 0.4643], ["Ga", 0.3333, 0.6667, 0.4643], ["Ga", 0.3333, 0.1667, 0.4643], ["Ga", 0.5, 0.5, 0.4643], ["Ga", 0.6667, 0.8333, 0.4643], ["Ga", 0.5, 0.0, 0.4643], ["Ga", 0.6667, 0.3333, 0.4643], ["Ga", 0.8333, 0.6667, 0.4643], ["Ga", 0.8333, 0.1667, 0.4643], ["N", 0.1667, 0.6667, 0.4513], ["N", 0.3333, 1.0, 0.4513], ["N", 0.1667, 0.1667, 0.4513], ["N", 0.3333, 0.5, 0.4513], ["N", 0.5, 0.8333, 0.4513], ["N", 0.5, 0.3333, 0.4513], ["N", 0.6667, 0.6667, 0.4513], ["N", 0.8333, 1.0, 0.4513], ["N", 0.6667, 0.1667, 0.4513], ["N", 0.8333, 0.5, 0.4513], ["N", 0.0, 0.8333, 0.4513], ["N", 1.0, 0.3333, 0.4513], ["Ga", 0.1667, 0.6667, 0.4116], ["Ga", 0.3333, 1.0, 0.4116], ["Ga", 0.1667, 0.1667, 0.4116], ["Ga", 0.3333, 0.5, 0.4116], ["Ga", 0.5, 0.8333, 0.4116], ["Ga", 0.5, 0.3333, 0.4116], ["Ga", 0.6667, 0.6667, 0.4116], ["Ga", 0.8333, 1.0, 0.4116], ["Ga", 0.6667, 0.1667, 0.4116], ["Ga", 0.8333, 0.5, 0.4116], ["Ga", 0.0, 0.8333, 0.4116], ["Ga", 1.0, 0.3333, 0.4116], ["N", 0.0, 0.5, 0.3986], ["N", 0.1667, 0.8333, 0.3986], ["N", 0.0, 0.0, 0.3986], ["N", 0.1667, 0.3333, 0.3986], ["N", 0.3333, 0.6667, 0.3986], ["N", 0.3333, 0.1667, 0.3986], ["N", 0.5, 0.5, 0.3986], ["N", 0.6667, 0.8333, 0.3986], ["N", 0.5, 0.0, 0.3986], ["N", 0.6667, 0.3333, 0.3986], ["N", 0.8333, 0.6667, 0.3986], ["N", 0.8333, 0.1667, 0.3986], ["Ga", 0.0, 0.5, 0.3588], ["Ga", 0.1667, 0.8333, 0.3588], ["Ga", 0.0, 0.0, 0.3588], ["Ga", 0.1667, 0.3333, 0.3588], ["Ga", 0.3333, 0.6667, 0.3588], ["Ga", 0.3333, 0.1667, 0.3588], ["Ga", 0.5, 0.5, 0.3588], ["Ga", 0.6667, 0.8333, 0.3588], ["Ga", 0.5, 0.0, 0.3588], ["Ga", 0.6667, 0.3333, 0.3588], ["Ga", 0.8333, 0.6667, 0.3588], ["Ga", 0.8333, 0.1667, 0.3588], ["N", 0.1667, 0.6667, 0.3458], ["N", 0.3333, 1.0, 0.3458], ["N", 0.1667, 0.1667, 0.3458], ["N", 0.3333, 0.5, 0.3458], ["N", 0.5, 0.8333, 0.3458], ["N", 0.5, 0.3333, 0.3458], ["N", 0.6667, 0.6667, 0.3458], ["N", 0.8333, 1.0, 0.3458], ["N", 0.6667, 0.1667, 0.3458], ["N", 0.8333, 0.5, 0.3458], ["N", 0.0, 0.8333, 0.3458], ["N", 1.0, 0.3333, 0.3458], ["H", 0.3333, 1.0, 0.3251], ["H", 0.1667, 0.1667, 0.3251], ["H", 0.3333, 0.5, 0.3251], ["H", 0.5, 0.8333, 0.3251], ["H", 0.6667, 0.6667, 0.3251], ["H", 0.6667, 0.1667, 0.3251], ["H", 0.8333, 0.5, 0.3251], ["H", 0.0, 0.8333, 0.3251], ["H", 1.0, 0.3333, 0.3251], ["Ga", 0.0012, 0.496, 0.001], ["Ga", 0.1591, 0.8271, 0.0002], ["Ga", 0.0012, 0.9967, 0.9995], ["Ga", 0.1625, 0.3282, 0.0011], ["Ga", 0.3301, 0.6651, 0.9983], ["Ga", 0.3454, 0.1663, 0.9985], ["Ga", 0.5043, 0.5027, 0.0013], ["Ga", 0.6626, 0.8342, 0.9949], ["Ga", 0.5055, 0.9953, 0.0024], ["Ga", 0.6698, 0.3361, 0.0024], ["Ga", 0.8329, 0.6679, 0.0027], ["Ga", 0.835, 0.1699, 0.0019], ["N", 0.1662, 0.6651, 0.0128], ["N", 0.3335, 0.9938, 0.0113], ["N", 0.1736, 0.1629, 0.0112], ["N", 0.3325, 0.4981, 0.0113], ["N", 0.4987, 0.8246, 0.0131], ["N", 0.5007, 0.3344, 0.0136], ["N", 0.6675, 0.6734, 0.013], ["N", 0.8316, 0.997, 0.0108], ["N", 0.6659, 0.1678, 0.0145], ["N", 0.8369, 0.5025, 0.0134], ["N", 0.9987, 0.8329, 0.0148], ["N", 0.9999, 0.3313, 0.0156], ["Ga", 0.1671, 0.6666, 0.0525], ["Ga", 0.333, 0.9991, 0.0524], ["Ga", 0.1677, 0.1658, 0.0521], ["Ga", 0.3331, 0.5004, 0.0522], ["Ga", 0.5004, 0.831, 0.0526], ["Ga", 0.4995, 0.3332, 0.0532], ["Ga", 0.6668, 0.669, 0.0527], ["Ga", 0.8323, 0.9982, 0.0518], ["Ga", 0.6669, 0.1669, 0.0537], ["Ga", 0.8345, 0.5005, 0.0533], ["Ga", 0.0001, 0.8337, 0.0536], ["Ga", 0.9998, 0.3331, 0.054], ["N", 0.0, 0.5, 0.0657], ["N", 0.1667, 0.8333, 0.0657], ["N", 0.0, 0.0, 0.0657], ["N", 0.1667, 0.3333, 0.0657], ["N", 0.3333, 0.6667, 0.0657], ["N", 0.3333, 0.1667, 0.0657], ["N", 0.5, 0.5, 0.0657], ["N", 0.6667, 0.8333, 0.0657], ["N", 0.5, 0.0, 0.0657], ["N", 0.6667, 0.3333, 0.0657], ["N", 0.8333, 0.6667, 0.0657], ["N", 0.8333, 0.1667, 0.0657], ["Ga", 0.0, 0.5, 0.1055], ["Ga", 0.1667, 0.8333, 0.1055], ["Ga", 0.0, 0.0, 0.1055], ["Ga", 0.1667, 0.3333, 0.1055], ["Ga", 0.3333, 0.6667, 0.1055], ["Ga", 0.3333, 0.1667, 0.1055], ["Ga", 0.5, 0.5, 0.1055], ["Ga", 0.6667, 0.8333, 0.1055], ["Ga", 0.5, 0.0, 0.1055], ["Ga", 0.6667, 0.3333, 0.1055], ["Ga", 0.8333, 0.6667, 0.1055], ["Ga", 0.8333, 0.1667, 0.1055], ["N", 0.1667, 0.6667, 0.1185], ["N", 0.3333, 1.0, 0.1185], ["N", 0.1667, 0.1667, 0.1185], ["N", 0.3333, 0.5, 0.1185], ["N", 0.5, 0.8333, 0.1185], ["N", 0.5, 0.3333, 0.1185], ["N", 0.6667, 0.6667, 0.1185], ["N", 0.8333, 1.0, 0.1185], ["N", 0.6667, 0.1667, 0.1185], ["N", 0.8333, 0.5, 0.1185], ["N", 0.0, 0.8333, 0.1185], ["N", 1.0, 0.3333, 0.1185], ["Ga", 0.1667, 0.6667, 0.1582], ["Ga", 0.3333, 1.0, 0.1582], ["Ga", 0.1667, 0.1667, 0.1582], ["Ga", 0.3333, 0.5, 0.1582], ["Ga", 0.5, 0.8333, 0.1582], ["Ga", 0.5, 0.3333, 0.1582], ["Ga", 0.6667, 0.6667, 0.1582], ["Ga", 0.8333, 1.0, 0.1582], ["Ga", 0.6667, 0.1667, 0.1582], ["Ga", 0.8333, 0.5, 0.1582], ["Ga", 0.0, 0.8333, 0.1582], ["Ga", 1.0, 0.3333, 0.1582], ["N", 0.0, 0.5, 0.1712], ["N", 0.1667, 0.8333, 0.1712], ["N", 0.0, 0.0, 0.1712], ["N", 0.1667, 0.3333, 0.1712], ["N", 0.3333, 0.6667, 0.1712], ["N", 0.3333, 0.1667, 0.1712], ["N", 0.5, 0.5, 0.1712], ["N", 0.6667, 0.8333, 0.1712], ["N", 0.5, 0.0, 0.1712], ["N", 0.6667, 0.3333, 0.1712], ["N", 0.8333, 0.6667, 0.1712], ["N", 0.8333, 0.1667, 0.1712], ["Ga", 0.0, 0.5, 0.211], ["Ga", 0.1667, 0.8333, 0.211], ["Ga", 0.0, 0.0, 0.211], ["Ga", 0.1667, 0.3333, 0.211], ["Ga", 0.3333, 0.6667, 0.211], ["Ga", 0.3333, 0.1667, 0.211], ["Ga", 0.5, 0.5, 0.211], ["Ga", 0.6667, 0.8333, 0.211], ["Ga", 0.5, 0.0, 0.211], ["Ga", 0.6667, 0.3333, 0.211], ["Ga", 0.8333, 0.6667, 0.211], ["Ga", 0.8333, 0.1667, 0.211], ["N", 0.1667, 0.6667, 0.224], ["N", 0.3333, 1.0, 0.224], ["N", 0.1667, 0.1667, 0.224], ["N", 0.3333, 0.5, 0.224], ["N", 0.5, 0.8333, 0.224], ["N", 0.5, 0.3333, 0.224], ["N", 0.6667, 0.6667, 0.224], ["N", 0.8333, 1.0, 0.224], ["N", 0.6667, 0.1667, 0.224], ["N", 0.8333, 0.5, 0.224], ["N", 0.0, 0.8333, 0.224], ["N", 1.0, 0.3333, 0.224], ["H", 0.3333, 1.0, 0.2447], ["H", 0.1667, 0.1667, 0.2447], ["H", 0.3333, 0.5, 0.2447], ["H", 0.5, 0.8333, 0.2447], ["H", 0.6667, 0.6667, 0.2447], ["H", 0.6667, 0.1667, 0.2447], ["H", 0.8333, 0.5, 0.2447], ["H", 0.0, 0.8333, 0.2447], ["H", 1.0, 0.3333, 0.2447], ["N", 0.285, 0.2596, 0.6016], ["P", 0.4341, 0.8548, 0.6227], ["N", 0.4671, 0.7918, 0.9156], ["O", 0.9721, 0.8072, 0.9205], ["O", 0.324, 0.096, 0.659], ["O", 0.6155, 0.9735, 0.7253], ["N", 0.0478, 0.674, 0.72], ["O", 0.6555, 0.6526, 0.6466], ["O", 0.3456, 0.4994, 0.7238], ["O", 0.3345, 0.9047, 0.6357], ["O", 0.9628, 0.8151, 0.6455], ["O", 0.8243, 0.683, 0.9633], ["O", 0.0373, 0.3911, 0.8256], ["P", 0.5543, 0.2506, 0.9464], ["O", 0.2248, 0.3094, 0.9033], ["P", 0.9898, 0.8253, 0.9495], ["O", 0.3258, 0.568, 0.8185], ["P", 0.1305, 0.6809, 0.6943], ["P", 0.0574, 0.6248, 0.7909], ["O", 0.4757, 0.7257, 0.6978], ["O", 0.4196, 0.164, 0.963], ["O", 0.569, 0.765, 0.8347], ["O", 0.6003, 0.0341, 0.8584], ["O", 0.5345, 0.981, 0.605], ["P", 0.8577, 0.9069, 0.7136], ["P", 0.3127, 0.3478, 0.7178], ["P", 0.5417, 0.5163, 0.6345], ["O", 0.6759, 0.3476, 0.9651], ["O", 0.8431, 0.6977, 0.6039], ["N", 0.3207, 0.7964, 0.8537], ["O", 0.3893, 0.4877, 0.6372], ["P", 0.6975, 0.0902, 0.9492], ["Hf", 0.5814, 0.1344, 0.8288], ["O", 0.7752, 0.2369, 0.8089], ["O", 0.0307, 0.2564, 0.6969], ["Hf", 0.5879, 0.9267, 0.6822], ["O", 0.5834, 0.2689, 0.7591], ["N", 0.794, 0.2346, 0.7422], ["P", 0.3573, 0.6488, 0.7181], ["O", 0.9473, 0.9842, 0.6054], ["P", 0.6325, 0.4493, 0.9034], ["N", 0.6596, 0.7766, 0.9505], ["P", 0.7589, 0.1036, 0.7245], ["O", 0.1047, 0.296, 0.9658], ["P", 0.5962, 0.4508, 0.8453], ["O", 0.3557, 0.7153, 0.7433], ["O", 0.3474, 0.7048, 0.962], ["O", 0.4453, 0.3533, 0.7324], ["P", 0.8938, 0.3692, 0.8218], ["O", 0.1381, 0.4579, 0.8798], ["P", 0.8521, 0.5126, 0.8637], ["O", 0.3972, 0.6045, 0.865], ["P", 0.7269, 0.3296, 0.7402], ["O", 0.2181, 0.5997, 0.6994], ["O", 0.0174, 0.0172, 0.7013], ["P", 0.8768, 0.4277, 0.623], ["O", 0.6523, 0.8093, 0.603], ["O", 0.9903, 0.701, 0.773], ["O", 0.9908, 0.9529, 0.9628], ["N", 0.8401, 0.2009, 0.9629], ["Hf", 0.9251, 0.1992, 0.6608], ["O", 0.6038, 0.1415, 0.9357], ["O", 0.5544, 0.2978, 0.8368], ["O", 0.9124, 0.5039, 0.8068], ["P", 0.9809, 0.5954, 0.7479], ["P", 0.6258, 0.8359, 0.922], ["O", 0.0019, 0.4625, 0.6046], ["Hf", 0.5103, 0.8315, 0.8691], ["O", 0.7672, 0.1329, 0.6928], ["O", 0.6046, 0.9844, 0.9709], ["O", 0.8239, 0.362, 0.8508], ["O", 0.7395, 0.3593, 0.6073], ["O", 0.5595, 0.519, 0.9652], ["P", 0.0408, 0.1566, 0.7169], ["N", 0.1733, 0.7088, 0.8123], ["O", 0.525, 0.3798, 0.6463], ["P", 0.9982, 0.3297, 0.9517], ["O", 0.5021, 0.8209, 0.6457], ["P", 0.3133, 0.6906, 0.9308], ["N", 0.0703, 0.542, 0.7652], ["O", 0.5462, 0.4324, 0.8771], ["N", 0.539, 0.3126, 0.9196], ["O", 0.5772, 0.5169, 0.6038], ["P", 0.3939, 0.0088, 0.6624], ["Hf", 0.2998, 0.2722, 0.6454], ["O", 0.8754, 0.3396, 0.6464], ["O", 0.3666, 0.0929, 0.7283], ["O", 0.3389, 0.7269, 0.6054], ["N", 0.5095, 0.5012, 0.8291], ["O", 0.212, 0.7278, 0.9208], ["Hf", 0.7937, 0.8571, 0.6303], ["O", 0.7804, 0.0145, 0.6481], ["P", 0.4572, 0.6062, 0.8353], ["O", 0.9109, 0.5715, 0.6365], ["O", 0.0953, 0.7658, 0.6069], ["O", 0.4182, 0.9662, 0.8128], ["N", 0.6759, 0.5919, 0.918], ["O", 0.011, 0.4643, 0.9646], ["P", 0.4828, 0.2321, 0.733], ["O", 0.6198, 0.2886, 0.714], ["O", 0.2018, 0.9402, 0.8339], ["O", 0.0996, 0.2308, 0.6458], ["P", 0.2745, 0.8619, 0.8287], ["O", 0.3176, 0.3233, 0.6879], ["N", 0.7602, 0.554, 0.8462], ["P", 0.6721, 0.6357, 0.9476], ["O", 0.0068, 0.5993, 0.8635], ["O", 0.7543, 0.8779, 0.6908], ["Hf", 0.1959, 0.5807, 0.8478], ["O", 0.0903, 0.7916, 0.965], ["O", 0.8504, 0.7935, 0.7296], ["P", 0.1607, 0.3973, 0.9061], ["O", 0.2749, 0.5341, 0.9244], ["N", 0.1785, 0.2335, 0.7337], ["O", 0.6801, 0.8298, 0.8941], ["N", 0.8804, 0.0573, 0.7311], ["N", 0.8206, 0.4882, 0.7424], ["O", 0.7206, 0.0067, 0.9268], ["N", 0.0089, 0.3313, 0.9206], ["P", 0.963, 0.7228, 0.6234], ["O", 0.5534, 0.0817, 0.6607], ["O", 0.7773, 0.4585, 0.8929], ["O", 0.3663, 0.908, 0.6862]]}, "structure_after_r2scan": {"lattice_angstrom": [[9.567, 5.524, 0.0], [-9.567, 5.524, 0.0], [0.0, 0.0, 49.238]], "sites_fractional": [["Ga", 0.0068, 0.4972, 0.5673], ["Ga", 0.1587, 0.8284, 0.5701], ["Ga", 0.9983, 0.9999, 0.57], ["Ga", 0.1886, 0.3217, 0.5743], ["Ga", 0.3388, 0.6733, 0.5708], ["Ga", 0.3284, 0.1763, 0.5733], ["Ga", 0.496, 0.493, 0.5722], ["Ga", 0.6652, 0.8299, 0.5678], ["Ga", 0.5005, 0.9991, 0.5698], ["Ga", 0.6772, 0.3399, 0.5702], ["Ga", 0.8305, 0.6688, 0.5669], ["Ga", 0.8377, 0.1635, 0.5636], ["N", 0.1705, 0.668, 0.557], ["N", 0.3305, 0.0019, 0.5602], ["N", 0.162, 0.1577, 0.5547], ["N", 0.334, 0.5031, 0.5587], ["N", 0.4998, 0.8354, 0.5558], ["N", 0.5081, 0.333, 0.5581], ["N", 0.6635, 0.6628, 0.5553], ["N", 0.8323, 0.9974, 0.5547], ["N", 0.6696, 0.1683, 0.5578], ["N", 0.8407, 0.5037, 0.5563], ["N", 0.9997, 0.834, 0.5558], ["N", 0.0104, 0.329, 0.5578], ["Ga", 0.1684, 0.6679, 0.5172], ["Ga", 0.3318, 0.0015, 0.5187], ["Ga", 0.1658, 0.1659, 0.5168], ["Ga", 0.3333, 0.5002, 0.5185], ["Ga", 0.4997, 0.8331, 0.5169], ["Ga", 0.5005, 0.3336, 0.5181], ["Ga", 0.6655, 0.6656, 0.5167], ["Ga", 0.8339, 0.9983, 0.5159], ["Ga", 0.6655, 0.1669, 0.5169], ["Ga", 0.8339, 0.5008, 0.5168], ["Ga", 0.0005, 0.8345, 0.5169], ["Ga", 0.0041, 0.3333, 0.5172], ["N", 0.0, 0.5, 0.5041], ["N", 0.1667, 0.8333, 0.5041], ["N", 0.0, 0.0, 0.5041], ["N", 0.1667, 0.3333, 0.5041], ["N", 0.3333, 0.6667, 0.5041], ["N", 0.3333, 0.1667, 0.5041], ["N", 0.5, 0.5, 0.5041], ["N", 0.6667, 0.8333, 0.5041], ["N", 0.5, 0.0, 0.5041], ["N", 0.6667, 0.3333, 0.5041], ["N", 0.8333, 0.6667, 0.5041], ["N", 0.8333, 0.1667, 0.5041], ["Ga", 0.0, 0.5, 0.4643], ["Ga", 0.1667, 0.8333, 0.4643], ["Ga", 0.0, 0.0, 0.4643], ["Ga", 0.1667, 0.3333, 0.4643], ["Ga", 0.3333, 0.6667, 0.4643], ["Ga", 0.3333, 0.1667, 0.4643], ["Ga", 0.5, 0.5, 0.4643], ["Ga", 0.6667, 0.8333, 0.4643], ["Ga", 0.5, 0.0, 0.4643], ["Ga", 0.6667, 0.3333, 0.4643], ["Ga", 0.8333, 0.6667, 0.4643], ["Ga", 0.8333, 0.1667, 0.4643], ["N", 0.1667, 0.6667, 0.4513], ["N", 0.3333, 1.0, 0.4513], ["N", 0.1667, 0.1667, 0.4513], ["N", 0.3333, 0.5, 0.4513], ["N", 0.5, 0.8333, 0.4513], ["N", 0.5, 0.3333, 0.4513], ["N", 0.6667, 0.6667, 0.4513], ["N", 0.8333, 1.0, 0.4513], ["N", 0.6667, 0.1667, 0.4513], ["N", 0.8333, 0.5, 0.4513], ["N", 0.0, 0.8333, 0.4513], ["N", 1.0, 0.3333, 0.4513], ["Ga", 0.1667, 0.6667, 0.4116], ["Ga", 0.3333, 1.0, 0.4116], ["Ga", 0.1667, 0.1667, 0.4116], ["Ga", 0.3333, 0.5, 0.4116], ["Ga", 0.5, 0.8333, 0.4116], ["Ga", 0.5, 0.3333, 0.4116], ["Ga", 0.6667, 0.6667, 0.4116], ["Ga", 0.8333, 1.0, 0.4116], ["Ga", 0.6667, 0.1667, 0.4116], ["Ga", 0.8333, 0.5, 0.4116], ["Ga", 0.0, 0.8333, 0.4116], ["Ga", 1.0, 0.3333, 0.4116], ["N", 0.0, 0.5, 0.3986], ["N", 0.1667, 0.8333, 0.3986], ["N", 0.0, 0.0, 0.3986], ["N", 0.1667, 0.3333, 0.3986], ["N", 0.3333, 0.6667, 0.3986], ["N", 0.3333, 0.1667, 0.3986], ["N", 0.5, 0.5, 0.3986], ["N", 0.6667, 0.8333, 0.3986], ["N", 0.5, 0.0, 0.3986], ["N", 0.6667, 0.3333, 0.3986], ["N", 0.8333, 0.6667, 0.3986], ["N", 0.8333, 0.1667, 0.3986], ["Ga", 0.0, 0.5, 0.3588], ["Ga", 0.1667, 0.8333, 0.3588], ["Ga", 0.0, 0.0, 0.3588], ["Ga", 0.1667, 0.3333, 0.3588], ["Ga", 0.3333, 0.6667, 0.3588], ["Ga", 0.3333, 0.1667, 0.3588], ["Ga", 0.5, 0.5, 0.3588], ["Ga", 0.6667, 0.8333, 0.3588], ["Ga", 0.5, 0.0, 0.3588], ["Ga", 0.6667, 0.3333, 0.3588], ["Ga", 0.8333, 0.6667, 0.3588], ["Ga", 0.8333, 0.1667, 0.3588], ["N", 0.1667, 0.6667, 0.3458], ["N", 0.3333, 1.0, 0.3458], ["N", 0.1667, 0.1667, 0.3458], ["N", 0.3333, 0.5, 0.3458], ["N", 0.5, 0.8333, 0.3458], ["N", 0.5, 0.3333, 0.3458], ["N", 0.6667, 0.6667, 0.3458], ["N", 0.8333, 1.0, 0.3458], ["N", 0.6667, 0.1667, 0.3458], ["N", 0.8333, 0.5, 0.3458], ["N", 0.0, 0.8333, 0.3458], ["N", 1.0, 0.3333, 0.3458], ["H", 0.3333, 1.0, 0.3251], ["H", 0.1667, 0.1667, 0.3251], ["H", 0.3333, 0.5, 0.3251], ["H", 0.5, 0.8333, 0.3251], ["H", 0.6667, 0.6667, 0.3251], ["H", 0.6667, 0.1667, 0.3251], ["H", 0.8333, 0.5, 0.3251], ["H", 0.0, 0.8333, 0.3251], ["H", 1.0, 0.3333, 0.3251], ["Ga", 0.0005, 0.497, 0.001], ["Ga", 0.1584, 0.8286, 0.0002], ["Ga", 0.0002, 0.9984, 0.9997], ["Ga", 0.1618, 0.3291, 0.0011], ["Ga", 0.3298, 0.6658, 0.9986], ["Ga", 0.3447, 0.1672, 0.9986], ["Ga", 0.5038, 0.5039, 0.0013], ["Ga", 0.6619, 0.8336, 0.9948], ["Ga", 0.5041, 0.9968, 0.0022], ["Ga", 0.6685, 0.337, 0.0022], ["Ga", 0.8324, 0.6692, 0.0024], ["Ga", 0.833, 0.1703, 0.0017], ["N", 0.1654, 0.6662, 0.0127], ["N", 0.3324, 0.9947, 0.0116], ["N", 0.173, 0.1641, 0.0113], ["N", 0.3319, 0.4986, 0.0116], ["N", 0.4987, 0.8265, 0.013], ["N", 0.5001, 0.3354, 0.0137], ["N", 0.6675, 0.674, 0.0133], ["N", 0.8303, 0.9981, 0.0109], ["N", 0.6651, 0.169, 0.0146], ["N", 0.8361, 0.5035, 0.0133], ["N", 0.9978, 0.8339, 0.0148], ["N", 0.9987, 0.3318, 0.0156], ["Ga", 0.167, 0.6668, 0.0524], ["Ga", 0.3329, 0.9991, 0.0523], ["Ga", 0.1678, 0.166, 0.052], ["Ga", 0.333, 0.5003, 0.0521], ["Ga", 0.5006, 0.8313, 0.0524], ["Ga", 0.4994, 0.3334, 0.0531], ["Ga", 0.6669, 0.6691, 0.0527], ["Ga", 0.8318, 0.9982, 0.0516], ["Ga", 0.6668, 0.1672, 0.0536], ["Ga", 0.8343, 0.5007, 0.053], ["Ga", 0.9999, 0.8337, 0.0535], ["Ga", 0.9996, 0.3331, 0.0539], ["N", 0.0, 0.5, 0.0657], ["N", 0.1667, 0.8333, 0.0657], ["N", 0.0, 0.0, 0.0657], ["N", 0.1667, 0.3333, 0.0657], ["N", 0.3333, 0.6667, 0.0657], ["N", 0.3333, 0.1667, 0.0657], ["N", 0.5, 0.5, 0.0657], ["N", 0.6667, 0.8333, 0.0657], ["N", 0.5, 0.0, 0.0657], ["N", 0.6667, 0.3333, 0.0657], ["N", 0.8333, 0.6667, 0.0657], ["N", 0.8333, 0.1667, 0.0657], ["Ga", 0.0, 0.5, 0.1055], ["Ga", 0.1667, 0.8333, 0.1055], ["Ga", 0.0, 0.0, 0.1055], ["Ga", 0.1667, 0.3333, 0.1055], ["Ga", 0.3333, 0.6667, 0.1055], ["Ga", 0.3333, 0.1667, 0.1055], ["Ga", 0.5, 0.5, 0.1055], ["Ga", 0.6667, 0.8333, 0.1055], ["Ga", 0.5, 0.0, 0.1055], ["Ga", 0.6667, 0.3333, 0.1055], ["Ga", 0.8333, 0.6667, 0.1055], ["Ga", 0.8333, 0.1667, 0.1055], ["N", 0.1667, 0.6667, 0.1185], ["N", 0.3333, 1.0, 0.1185], ["N", 0.1667, 0.1667, 0.1185], ["N", 0.3333, 0.5, 0.1185], ["N", 0.5, 0.8333, 0.1185], ["N", 0.5, 0.3333, 0.1185], ["N", 0.6667, 0.6667, 0.1185], ["N", 0.8333, 1.0, 0.1185], ["N", 0.6667, 0.1667, 0.1185], ["N", 0.8333, 0.5, 0.1185], ["N", 0.0, 0.8333, 0.1185], ["N", 1.0, 0.3333, 0.1185], ["Ga", 0.1667, 0.6667, 0.1582], ["Ga", 0.3333, 1.0, 0.1582], ["Ga", 0.1667, 0.1667, 0.1582], ["Ga", 0.3333, 0.5, 0.1582], ["Ga", 0.5, 0.8333, 0.1582], ["Ga", 0.5, 0.3333, 0.1582], ["Ga", 0.6667, 0.6667, 0.1582], ["Ga", 0.8333, 1.0, 0.1582], ["Ga", 0.6667, 0.1667, 0.1582], ["Ga", 0.8333, 0.5, 0.1582], ["Ga", 0.0, 0.8333, 0.1582], ["Ga", 1.0, 0.3333, 0.1582], ["N", 0.0, 0.5, 0.1712], ["N", 0.1667, 0.8333, 0.1712], ["N", 0.0, 0.0, 0.1712], ["N", 0.1667, 0.3333, 0.1712], ["N", 0.3333, 0.6667, 0.1712], ["N", 0.3333, 0.1667, 0.1712], ["N", 0.5, 0.5, 0.1712], ["N", 0.6667, 0.8333, 0.1712], ["N", 0.5, 0.0, 0.1712], ["N", 0.6667, 0.3333, 0.1712], ["N", 0.8333, 0.6667, 0.1712], ["N", 0.8333, 0.1667, 0.1712], ["Ga", 0.0, 0.5, 0.211], ["Ga", 0.1667, 0.8333, 0.211], ["Ga", 0.0, 0.0, 0.211], ["Ga", 0.1667, 0.3333, 0.211], ["Ga", 0.3333, 0.6667, 0.211], ["Ga", 0.3333, 0.1667, 0.211], ["Ga", 0.5, 0.5, 0.211], ["Ga", 0.6667, 0.8333, 0.211], ["Ga", 0.5, 0.0, 0.211], ["Ga", 0.6667, 0.3333, 0.211], ["Ga", 0.8333, 0.6667, 0.211], ["Ga", 0.8333, 0.1667, 0.211], ["N", 0.1667, 0.6667, 0.224], ["N", 0.3333, 1.0, 0.224], ["N", 0.1667, 0.1667, 0.224], ["N", 0.3333, 0.5, 0.224], ["N", 0.5, 0.8333, 0.224], ["N", 0.5, 0.3333, 0.224], ["N", 0.6667, 0.6667, 0.224], ["N", 0.8333, 1.0, 0.224], ["N", 0.6667, 0.1667, 0.224], ["N", 0.8333, 0.5, 0.224], ["N", 0.0, 0.8333, 0.224], ["N", 1.0, 0.3333, 0.224], ["H", 0.3333, 1.0, 0.2447], ["H", 0.1667, 0.1667, 0.2447], ["H", 0.3333, 0.5, 0.2447], ["H", 0.5, 0.8333, 0.2447], ["H", 0.6667, 0.6667, 0.2447], ["H", 0.6667, 0.1667, 0.2447], ["H", 0.8333, 0.5, 0.2447], ["H", 0.0, 0.8333, 0.2447], ["H", 1.0, 0.3333, 0.2447], ["N", 0.2985, 0.2821, 0.601], ["P", 0.436, 0.8607, 0.625], ["N", 0.4619, 0.7927, 0.9165], ["O", 0.9761, 0.8199, 0.9203], ["O", 0.3203, 0.1001, 0.6562], ["O", 0.6294, 0.0132, 0.726], ["N", 0.0997, 0.7647, 0.7289], ["O", 0.6575, 0.679, 0.6486], ["O", 0.338, 0.5254, 0.7131], ["O", 0.322, 0.8818, 0.6423], ["O", 0.9693, 0.8177, 0.6459], ["O", 0.8258, 0.69, 0.9634], ["O", 0.0289, 0.3923, 0.8261], ["P", 0.5526, 0.2552, 0.9462], ["O", 0.2117, 0.2947, 0.9054], ["P", 0.9924, 0.8339, 0.9493], ["O", 0.3209, 0.5745, 0.8189], ["P", 0.1526, 0.7523, 0.7002], ["P", 0.0428, 0.6354, 0.7938], ["O", 0.4752, 0.7661, 0.6973], ["O", 0.4214, 0.1644, 0.9636], ["O", 0.563, 0.774, 0.8344], ["O", 0.5924, 0.0415, 0.8597], ["O", 0.5083, 0.9938, 0.6075], ["P", 0.871, 0.946, 0.7243], ["P", 0.3173, 0.3755, 0.7166], ["P", 0.5393, 0.5457, 0.6359], ["O", 0.6749, 0.351, 0.965], ["O", 0.841, 0.6983, 0.6047], ["N", 0.3144, 0.7958, 0.8558], ["O", 0.3874, 0.5067, 0.6435], ["P", 0.6929, 0.0937, 0.9487], ["Hf", 0.5732, 0.1399, 0.8302], ["O", 0.7672, 0.2343, 0.8091], ["O", 0.0466, 0.2785, 0.6969], ["Hf", 0.6287, 0.949, 0.6833], ["O", 0.6152, 0.3446, 0.7582], ["N", 0.8037, 0.2847, 0.74], ["P", 0.3579, 0.6766, 0.7167], ["O", 0.9678, 0.9942, 0.6059], ["P", 0.6266, 0.453, 0.9037], ["N", 0.659, 0.7809, 0.9509], ["P", 0.7694, 0.147, 0.725], ["O", 0.101, 0.2961, 0.9661], ["P", 0.5929, 0.4591, 0.8459], ["O", 0.3559, 0.7229, 0.7441], ["O", 0.3468, 0.6951, 0.9623], ["O", 0.4579, 0.4082, 0.7323], ["P", 0.8847, 0.3667, 0.822], ["O", 0.1386, 0.4493, 0.8796], ["P", 0.8442, 0.5092, 0.8645], ["O", 0.396, 0.6102, 0.8653], ["P", 0.7457, 0.3866, 0.7368], ["O", 0.2186, 0.6538, 0.6989], ["O", 0.0289, 0.0432, 0.7108], ["P", 0.8754, 0.4308, 0.6226], ["O", 0.6777, 0.8598, 0.6034], ["O", 0.978, 0.7175, 0.7775], ["O", 0.9915, 0.9593, 0.9631], ["N", 0.8364, 0.2012, 0.963], ["Hf", 0.9426, 0.2192, 0.6616], ["O", 0.6059, 0.151, 0.9345], ["O", 0.5496, 0.3049, 0.8377], ["O", 0.9016, 0.5014, 0.8066], ["P", 0.9952, 0.644, 0.7494], ["P", 0.6209, 0.8373, 0.9222], ["O", 0.9996, 0.4632, 0.6044], ["Hf", 0.5091, 0.8374, 0.8694], ["O", 0.7832, 0.1647, 0.6928], ["O", 0.5969, 0.9897, 0.9703], ["O", 0.812, 0.3588, 0.8507], ["O", 0.7378, 0.3684, 0.6073], ["O", 0.5616, 0.5238, 0.9656], ["P", 0.0524, 0.1928, 0.7208], ["N", 0.1562, 0.714, 0.8158], ["O", 0.5352, 0.4078, 0.643], ["P", 0.9948, 0.3297, 0.952], ["O", 0.5289, 0.8529, 0.6463], ["P", 0.3099, 0.6838, 0.9312], ["N", 0.0706, 0.5724, 0.7661], ["O", 0.5412, 0.4413, 0.8776], ["N", 0.5297, 0.3186, 0.9204], ["O", 0.5598, 0.5721, 0.6049], ["P", 0.3619, 0.997, 0.6655], ["Hf", 0.3097, 0.2904, 0.644], ["O", 0.8691, 0.3374, 0.6456], ["O", 0.39, 0.1485, 0.7328], ["O", 0.351, 0.7302, 0.6079], ["N", 0.5103, 0.5121, 0.8292], ["O", 0.2, 0.7117, 0.9227], ["Hf", 0.809, 0.8724, 0.6298], ["O", 0.8038, 0.0208, 0.6536], ["P", 0.4541, 0.6142, 0.8352], ["O", 0.9145, 0.5745, 0.6369], ["O", 0.0956, 0.7678, 0.6066], ["O", 0.3968, 0.9773, 0.8169], ["N", 0.677, 0.5967, 0.9183], ["O", 0.0082, 0.4645, 0.9648], ["P", 0.5024, 0.292, 0.7339], ["O", 0.6304, 0.3423, 0.7125], ["O", 0.1796, 0.9326, 0.8418], ["O", 0.1113, 0.2506, 0.645], ["P", 0.2595, 0.8653, 0.8333], ["O", 0.3194, 0.318, 0.6891], ["N", 0.7578, 0.5587, 0.8475], ["P", 0.6728, 0.6405, 0.9477], ["O", 0.9989, 0.5903, 0.8654], ["O", 0.7679, 0.8959, 0.7008], ["Hf", 0.191, 0.5798, 0.8487], ["O", 0.0931, 0.8005, 0.9647], ["O", 0.8624, 0.8482, 0.7448], ["P", 0.1584, 0.3928, 0.9065], ["O", 0.2768, 0.5288, 0.9241], ["N", 0.1916, 0.2826, 0.7366], ["O", 0.6761, 0.8303, 0.8946], ["N", 0.8923, 0.1078, 0.7351], ["N", 0.8507, 0.5456, 0.7355], ["O", 0.7146, 0.0084, 0.9267], ["N", 0.0064, 0.3327, 0.9208], ["P", 0.9649, 0.7248, 0.6234], ["O", 0.5103, 0.0502, 0.6744], ["O", 0.7664, 0.4521, 0.8934], ["O", 0.2723, 0.9047, 0.6908]]}, "definitions": "The barrier for holes is the channel's valence edge less the insulator's, and that for electrons is the insulator's conduction edge less the channel's. By our own rule, the glass's valence edge passes over one filled level for every 20 anions, which in oxides usually puts it 0.2 to 0.7 eV under the highest, and with nitrogen can put it further. Its conduction edge passes over up to as many empty levels that are spread over fewer than ten atoms.", "notes_on_the_results": {"why_null": "Most of this design's stacks have no gap, so charge can cross their interfaces and pin the line-up. The mean barriers are left null, as are those of each stack with no gap."}, "run_times": ["r²SCAN and HSE06 on the channel's crystal (4 atoms): 11 s on 16 vCPUs (Intel Xeon).", "melt, quench and vibrations of the glass with PET-MAD, 6 runs (111 atoms): 1,717 to 2,786 s each on 4 vCPUs (AMD EPYC).", "r²SCAN relaxation of the glass in the DFT code, 4 runs (111 atoms): 376 to 580 s each on 16 vCPUs (AMD EPYC).", "levels of the glass in the DFT code, once with HSE06 and twice with dielectric-dependent PBE0, 4 runs (111 atoms): 298 to 375 s each on 16 vCPUs (AMD EPYC, Intel Xeon).", "r²SCAN relaxation of the glass in the DFT code, with no result, 2 runs: 558 to 807 s each on 16 vCPUs (AMD EPYC).", "melt and quench of the insulator on the channel with PET-MAD, 10 runs (291 atoms): 1,017 to 2,329 s each on 16 vCPUs (AMD EPYC).", "r²SCAN relaxation of the stack in the DFT code, 10 runs (381 atoms): 634 to 2,368 s each on 16 vCPUs (Intel Xeon)."]}